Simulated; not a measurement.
{"formula": "TiNiSb", "space_group": "F-43m", "property": "vacancy", "of": {"defect": "Ni vacancy", "charge": 0}, "method": {"name": "r²SCAN supercell, relaxed in a fixed cell", "program": "dft", "known_error": "In 25 pure metals the vacancy's energy was 0.3 eV from the measured one on average and up to 1.1 eV off; no alloy or metallic compound was checked, and of magnetic compounds only two oxides, whose O vacancies were 0.3 and 0.9 eV too high."}, "notes": ["It is in an antiferromagnetic supercell of 48 atoms that repeats every 9.4 Å.", "In the compound the chemical potential of Ni is at most its element's, and wherever it is lower, the vacancy costs less by as much.", "The values leave out spin–orbit coupling."], "caution": "The crystal's structure or ground state is in some doubt; see the notes after the results.", "values": {"formation_energy_with_its_atom_put_in_its_element_eV": 0.53, "the_same_with_no_atom_moved_eV": 1.02, "element_as": "ferromagnetic fcc Ni (space group Fm-3m)", "change_of_net_moment_muB": 0.4}, "structure": {"cell": {"a": 5.917}, "sites": [["Ti", "4a", 0, 0, 0], ["Ni", "4c", 0.25, 0.25, 0.25], ["Sb", "4b", 0.5, 0.5, 0.5]], "relaxed_in": "r²SCAN", "starting_structure": "a measured one from the Crystallography Open Database"}, "ground_state": {"method": "r²SCAN", "program": "dft", "energy_above_hull_meV_per_atom": 52, "magnetic_order": "antiferromagnetic"}, "notes_on_the_results": {"notes": ["Relaxing moves the nearest atoms: 4 Ti by 0.28 Å inwards on average; 4 Sb by 0.02 Å outwards on average.", "A learned potential (PET-OMat) gave DFT its first guess, and found no other low minimum by pushing the atoms around this vacancy. From the undistorted crystal, DFT reached the same energy.", "The remaining notes are on the crystal's structure and ground state.", "Learned potentials relaxed some other structures of this formula and put them higher, and DFT didn't calculate them, so one may still be lower.", "DFT often gives a metal weak moments that the real one lacks, so this one's may not be real."]}, "run_times": {"this_property": ["The learned potential PET-OMat, relaxations of a supercell with a vacancy (47 atoms, 1 defect position): 41 s on 16 vCPUs (AMD EPYC).", "r²SCAN relaxation in a fixed cell, 3 runs (3×3×3 k-mesh, spin-polarised): from 3.3 min (48 atoms, 4 steps) to 4.2 min (47 atoms, 6 steps) on 16 vCPUs (AMD EPYC), summing to 11 min.", "r²SCAN single point, 3 runs (spin-polarised): from 52 s (6 atoms, 1,440 k-points) to 9.9 min (47 atoms, 180 k-points) on 16 vCPUs (AMD EPYC), summing to 13 min.", "r²SCAN single point (6 atoms, 216 k-points, spin-polarised): 23 s on 4 vCPUs (AMD EPYC).", "Together these used 6.6 vCPU-hours.", "Its runs, timed or not, include those on the perfect crystal, but not any shared ones behind its element's energy."]}}